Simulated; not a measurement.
{"formula": "Eu2Zn(BO3)2", "space_group": "C2/m", "property": "orbital make-up of the electronic states", "method": {"name": "r²SCAN, with Löwdin's projections of the states", "program": "our DFT code", "known_error": "In our tests on 61 crystals, our DFT code and VASP agreed within 0.05 eV on a centre and 1 point on a share nine times in ten, but another choice of orbitals often changes a share by 10 to 60% of itself, and typically moves a centre by 0.1 eV, or by 0.3 for an early metal's d and 0.7 for a metal's p."}, "notes": ["Our DFT code projects the states on free atoms' orbitals, made orthogonal by Löwdin's method, and our own script averages over energy, so counts and shares are approximate.", "A shell's centre is the mean energy of the middle 80% of its filled states, over all its element's atoms, and its marks are the means around their 10% and 90% points. Its count includes its share of the bonds, so a formally empty shell has one too.", "In our tests against measurement (in arXiv:1505.05245 and arXiv:2007.11150), r²SCAN put the d states of Zn and Cd 1.6 to 3.2 eV too high.", "Energies are from the valence-band top, and states are counted down to −12 eV, or −17 for Zn 3d. A shell may have gaps between its marks, so its centre is a mean and needn't be a level. Weight in a distant band can pull a mark far out, and the centre too.", "The shares of the highest filled and the lowest empty state are means over any states that are degenerate with them. Those within 0.3 eV can differ, since a flatter band nearby can outweigh that state.", "The d shell of Eu is wide enough to take in part of the neighbours' states, so its weight in the filled states can be too high.", "These states are calculated without spin–orbit coupling, which would split Eu 4f.", "The remaining notes are on the crystal's structure and ground state.", "r²SCAN can make the volume of a compound of divalent Eu 5% too small.", "r²SCAN puts europium's filled 4f states too high, so the real gap may be much wider than r²SCAN's.", "r²SCAN can choose the wrong magnetic order, or give one to a crystal that really has none."], "caution": "Some of these results are doubtful; see the notes after them.", "structure": {"cell": {"a": 9.147, "b": 5.111, "c": 6.065, "beta": 118.06}, "sites": [["Eu", "4i", 0.2064, 0, 0.6834], ["Zn", "2a", 0, 0, 0], ["B", "4i", 0.4433, 0, 0.2348], ["O", "4i", 0.2772, 0, 0.1607], ["O", "8j", 0.0308, 0.2675, 0.2734]], "relaxed_in": "r²SCAN", "starting_structure": "a calculated one from the Open Quantum Materials Database"}, "values": {"filled_shells": {"Eu 5d": {"electrons_per_atom": 0.8, "centre_eV": -7.06, "lower_mark_eV": -10.1, "upper_mark_eV": -4.0}, "Eu 4f": {"electrons_per_atom": 7.0, "centre_eV": -0.22, "lower_mark_eV": -0.4, "upper_mark_eV": -0.1}, "Zn 3d": {"electrons_per_atom": 9.9, "centre_eV": -8.48, "lower_mark_eV": -9.8, "upper_mark_eV": -6.5}, "B 2p": {"electrons_per_atom": 1.0, "centre_eV": -8.62, "lower_mark_eV": -9.9, "upper_mark_eV": -6.8}, "O 2p": {"electrons_per_atom": 4.9, "centre_eV": -6.93, "lower_mark_eV": -10.1, "upper_mark_eV": -4.9}}, "shares_within_0.3_eV_of_the_valence_band_top_percent": {"Eu 4f": 98, "O 2p": 1}, "shares_within_0.3_eV_of_the_conduction_band_bottom_percent": {"Eu 5d": 31, "B 2p": 9, "O 2p": 6, "Eu 4f": 5, "the rest": 48}, "shares_of_the_highest_filled_state_percent": {"Eu 4f": 95, "O 2p": 5}, "shares_of_the_lowest_empty_state_percent": {"Eu 4f": 7, "B 2p": 6, "O 2p": 3, "Eu 5d": 1, "the rest": 83}, "other_spins_edge_below_the_valence_band_top_eV": 4.21, "other_spins_edge_above_the_conduction_band_bottom_eV": 0.11, "top_and_bottom_have_opposite_spins": false}, "ground_state": {"method": "r²SCAN", "program": "our DFT code", "energy_above_hull_meV_per_atom": 73, "magnetic_order": "ferromagnetic"}, "notes_on_the_results": {"notes": ["What a shell has below the lowest energy that is counted, as in the 2s bands of N, O and F, is left out, so its count can be short. That limit may run through a band here, so the marks and centres of O 2p may depend on it.", "The rest of the states lies in shells that aren't named, such as most elements' outer s, or in no orbital, as between the atoms. At the conduction-band bottom it is so large that the named shells are a poor description. Most metals' empty p shells aren't projected on, so their neighbours' counts and shares take in part of that weight.", "The remaining notes are on the crystal's structure and ground state.", "Going by its formulas, the lowest mixture of competing phases holds more trivalent Eu than the crystal does. r²SCAN binds that ion too weakly, and so puts the crystal too low against that mixture."]}, "run_times": {"this_property": ["Our DFT code, r²SCAN single point with density of states (11 atoms, 294 k-points, 2,156-point k-mesh for the density of states, spin-polarised): 78 s on 16 vCPUs (Intel Xeon)."]}}